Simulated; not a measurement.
{"material": "amorphous SiO₂/largely crystalline HfO₂ with an oxide layer of 50% In and 50% Sn", "family": "dipole layers between amorphous silica and largely crystalline hafnia", "design": {"dopant": "Sn", "codopant": "In", "share": 50}, "added_cations_1e14_per_cm2": {"In": 3.63, "Sn": 3.63}, "method": "Learned potentials made this structure. NEP89 quenched the two films, and PET-MAD relaxed them, and then, with every mass set to 25 u, melted the middle of the stack at 5000 K, held it at 3200 K for 4.5 ps, cooled it to 1400 K in 9 ps and then to 100 K, and relaxed it. r²SCAN at 500 eV (PAW, Γ point, dipole correction) then relaxed it for up to 12 steps, towards 0.12 eV/Å. Atoms tagged 0 stayed where the potentials put them, and those tagged 2 moved as one body. The undoped stacks' and crystalline oxides' values were calculated beforehand in the DFT code, with the same PAW files. A threshold shift is the vacuum step of a blank, which is the same stack with a layer of HfO₂, less this stack's.", "check_against_measurements": "This method missed its check: for six elements, differences between mean shifts were 0.32 V off, where 0.25 was allowed and predicting no change gives 0.44. That supports a large change's direction, and not its size. The other quantities are unchecked. No measured shift was compared for In. No measured shift was compared for Sn.", "limits": "There is no silicon channel, gate metal or fixed charge, and the layer was put at the interface by hand. The potentials have no explicit long-range electrostatics. PET-MAD's energies favour large dipoles more than r²SCAN's do, so it probably exaggerates differences between layers. The slab's free faces can set its gap. The melt's height is fixed by an assumed volume for each oxide, which the added thickness mostly repeats.", "note": "This is one small glass. Its step scatters from glass to glass by 0.6 to 1.2 V, depending on the layer, so only the mean of many is a prediction. A state's shares are as the DFT code divides it among the atoms, and another division would give other shares.", "zero_of_the_shifts": "The blank only adds HfO₂ to HfO₂, which should shift nothing, yet its vacuum step lies 0.26 ± 0.05 V from that of the stack with no layer, for an unknown cause. So the zero of these shifts is unsure by about that much, and those from the blank were mostly more negative than the measured ones. This layer's mean shift is negative from the blank and positive from the stack with no layer, so the calculation doesn't show which way it moves a threshold.", "threshold_shift_of_all_cells_V": {"mean": -0.106, "standard_error": 0.069, "cells": 125, "mean_from_the_stack_with_no_layer": 0.149}, "r2SCAN": {"vacuum_step_hafnia_less_silica_eV": -1.85, "slab_gap_eV": 3.069, "highest_filled_state_shares": {"O": 0.96, "Si": 0.03, "Hf": 0.0, "In": 0.0, "Sn": 0.01}, "lowest_empty_state_shares": {"O": 0.58, "Si": 0.03, "Hf": 0.04, "In": 0.12, "Sn": 0.22}, "threshold_shift_V": 0.279, "largest_force_left_eV_per_angstrom": 0.091, "dopants": {"In": {"effective_coordination_number": 4.91, "oxygen_bond_angstrom": 2.111, "share_of_its_oxygens_on_Si": 0.24, "share_of_its_oxygens_on_Hf": 0.81}, "Sn": {"effective_coordination_number": 4.59, "oxygen_bond_angstrom": 2.002, "share_of_its_oxygens_on_Si": 0.53, "share_of_its_oxygens_on_Hf": 0.41}}, "Si_O_Si_bridges": 39, "oxygens_on_one_Si": 18, "O_O_bonds": 0}, "structure_from_the_learned_potentials": {"cell_angstrom": [10.5, 10.5, 29.0], "elements": "O Si Si O O Si Si O O Si O O O O O O Si Si O O O O O Si O O O O O Si O O Si Si Si O O O O O Si O Si O O Si O Si O O O O O O Si Si Si O Si O Si O O O O O Si Si Si O O O O O O O Hf O O Hf Hf O Hf O Hf O O Hf O O O Hf O O Hf O Hf O O Hf O O O O Hf O O O Hf Hf O O O Hf O Hf O Hf O O O Hf O Hf O Hf O O O Hf O O Hf O O Hf O Hf O O O Hf O O O O O O O In O O O Sn O O In O In O O Sn In Sn Sn O", "tags": "0111011010010010000011001111000001011000110100110100011000110100110110001221211212112121121222211112112222122112222121112112211212111221221121221111111111111111111111", "positions_angstrom": [[3.617, 1.126, 7.288], [7.714, 2.755, 18.997], [0.179, 8.857, 13.893], [7.865, 0.514, 10.081], [2.63, 7.328, 5.461], [7.094, 3.816, 11.163], [3.177, 1.062, 11.319], [6.095, 4.151, 5.698], [1.908, 9.709, 16.7], [1.507, 3.139, 6.084], [9.418, 0.23, 5.915], [1.896, 8.171, 9.942], [2.141, 4.634, 5.845], [0.182, 6.115, 5.907], [6.314, 2.953, 10.015], [10.441, 2.784, 5.751], [6.279, 2.517, 5.888], [1.749, 6.162, 6.237], [7.219, 9.412, 6.766], [8.988, 1.961, 7.838], [4.657, 0.416, 11.57], [9.042, 8.38, 13.778], [2.459, 2.173, 5.187], [8.832, 9.543, 6.867], [5.854, 4.215, 12.154], [5.523, 6.089, 10.619], [0.017, 5.805, 11.041], [0.556, 10.33, 14.41], [9.32, 8.074, 6.471], [2.61, 7.685, 8.556], [4.846, 8.746, 6.228], [6.202, 2.205, 7.487], [6.778, 5.261, 6.688], [4.994, 9.42, 12.049], [9.443, 6.507, 6.843], [10.187, 1.683, 10.029], [3.168, 4.941, 11.719], [1.699, 2.822, 7.679], [9.465, 6.393, 8.474], [7.808, 2.2, 5.436], [1.157, 9.117, 11.038], [8.124, 4.883, 10.457], [3.26, 8.761, 6.004], [9.3, 5.51, 16.706], [5.09, 1.649, 5.172], [9.194, 1.832, 6.213], [3.003, 1.716, 9.844], [4.741, 5.344, 11.877], [9.324, 9.931, 8.366], [7.96, 2.892, 12.158], [3.969, 6.852, 8.87], [2.619, 8.9, 7.482], [6.53, 4.688, 8.188], [6.042, 9.259, 18.021], [3.73, 7.334, 13.715], [3.077, 2.262, 8.315], [6.088, 8.315, 7.134], [6.265, 6.781, 6.644], [9.165, 6.128, 10.134], [2.079, 10.384, 11.378], [3.602, 1.123, 5.657], [3.016, 2.0, 12.616], [8.343, 5.433, 6.344], [1.749, 6.509, 7.844], [4.572, 8.465, 10.84], [0.494, 2.98, 12.706], [5.746, 3.326, 8.565], [9.11, 0.903, 9.074], [5.14, 7.405, 9.793], [5.972, 8.356, 8.767], [3.092, 10.142, 5.154], [4.138, 3.494, 8.415], [4.245, 3.797, 18.469], [0.304, 7.932, 21.822], [0.353, 9.684, 23.777], [1.267, 4.077, 17.745], [1.719, 9.682, 22.302], [6.032, 9.429, 15.279], [4.032, 1.071, 18.468], [6.968, 2.675, 22.321], [0.079, 7.641, 19.638], [5.556, 0.93, 21.832], [7.928, 6.195, 18.182], [1.527, 2.774, 20.192], [9.56, 4.426, 23.413], [8.782, 10.184, 16.058], [8.412, 9.68, 23.842], [0.478, 4.46, 19.633], [0.899, 7.439, 17.962], [8.079, 4.425, 22.034], [3.882, 7.318, 15.366], [6.968, 6.176, 22.32], [3.154, 9.68, 23.837], [8.414, 6.179, 23.842], [1.719, 2.681, 22.3], [4.238, 9.624, 20.071], [5.611, 0.643, 19.724], [3.022, 2.164, 15.788], [7.246, 4.178, 18.362], [6.971, 9.677, 22.316], [1.344, 9.58, 20.018], [1.489, 1.174, 18.048], [5.598, 2.675, 23.793], [5.552, 4.425, 21.834], [1.718, 6.182, 22.302], [2.834, 7.932, 22.018], [1.4, 6.133, 20.214], [8.082, 7.927, 22.029], [9.558, 7.928, 23.412], [2.779, 9.945, 18.582], [6.862, 6.313, 20.172], [5.554, 7.921, 21.834], [8.412, 2.675, 23.846], [9.56, 0.929, 23.411], [5.598, 6.174, 23.793], [1.29, 5.228, 12.573], [0.302, 4.431, 21.821], [2.856, 2.666, 17.659], [6.614, 9.297, 12.337], [7.515, 7.288, 16.231], [0.355, 2.681, 23.778], [5.278, 7.874, 19.685], [9.48, 5.815, 19.486], [4.301, 4.429, 23.415], [5.597, 9.678, 23.784], [0.274, 0.363, 16.439], [4.189, 6.29, 20.062], [2.836, 0.93, 22.016], [9.779, 0.072, 18.322], [4.301, 7.928, 23.415], [1.855, 4.323, 14.446], [6.567, 2.641, 20.207], [5.383, 4.826, 19.654], [2.832, 4.434, 22.018], [0.354, 6.179, 23.779], [7.998, 9.83, 17.882], [0.307, 0.935, 21.82], [4.302, 0.928, 23.413], [5.859, 6.528, 17.992], [10.011, 5.392, 14.054], [8.085, 0.928, 22.026], [5.507, 8.023, 16.506], [3.155, 2.681, 23.829], [3.155, 6.182, 23.834], [0.44, 7.82, 15.179], [2.281, 6.749, 13.421], [0.257, 2.192, 15.552], [8.854, 0.21, 12.685], [3.776, 8.255, 17.867], [7.634, 9.953, 14.226], [8.317, 7.445, 10.65], [4.886, 6.385, 13.135], [4.053, 8.879, 13.275], [8.313, 9.351, 11.099], [0.845, 8.449, 12.501], [8.717, 8.086, 18.644], [2.16, 7.667, 16.453], [7.254, 1.307, 18.314], [0.208, 1.154, 19.759], [6.929, 9.72, 20.213], [9.288, 2.823, 19.415], [9.119, 6.786, 15.119], [0.258, 4.284, 15.846], [1.883, 2.34, 14.154], [9.578, 1.899, 11.867], [10.212, 9.575, 10.594]]}, "structure_after_r2SCAN": {"cell_angstrom": [10.5, 10.5, 29.0], "elements": "O Si Si O O Si Si O O Si O O O O O O Si Si O O O O O Si O O O O O Si O O Si Si Si O O O O O Si O Si O O Si O Si O O O O O O Si Si Si O Si O Si O O O O O Si Si Si O O O O O O O Hf O O Hf Hf O Hf O Hf O O Hf O O O Hf O O Hf O Hf O O Hf O O O O Hf O O O Hf Hf O O O Hf O Hf O Hf O O O Hf O Hf O Hf O O O Hf O O Hf O O Hf O Hf O O O Hf O O O O O O O In O O O Sn O O In O In O O Sn In Sn Sn O", "tags": "0111011010010010000011001111000001011000110100110100011000110100110110001221211212112121121222211112112222122112222121112112211212111221221121221111111111111111111111", "positions_angstrom": [[3.617, 1.126, 7.288], [8.017, 3.001, 18.849], [0.349, 9.013, 13.834], [7.934, 0.546, 10.09], [2.63, 7.328, 5.461], [7.203, 3.844, 11.138], [3.309, 1.073, 11.281], [6.095, 4.151, 5.698], [2.201, 9.918, 16.567], [1.507, 3.139, 6.084], [9.418, 0.23, 5.915], [1.968, 8.202, 9.948], [2.141, 4.634, 5.845], [0.182, 6.115, 5.907], [6.343, 2.999, 10.027], [10.441, 2.784, 5.751], [6.279, 2.517, 5.888], [1.749, 6.162, 6.237], [7.219, 9.412, 6.766], [8.988, 1.961, 7.838], [4.795, 0.419, 11.408], [9.205, 8.559, 13.712], [2.459, 2.173, 5.187], [8.832, 9.543, 6.867], [6.03, 4.29, 12.193], [5.633, 6.068, 10.544], [0.135, 5.869, 10.977], [0.799, 10.479, 14.299], [9.32, 8.074, 6.471], [2.61, 7.685, 8.556], [4.846, 8.746, 6.228], [6.202, 2.205, 7.487], [6.778, 5.261, 6.688], [5.16, 9.469, 11.994], [9.443, 6.507, 6.843], [10.269, 1.736, 9.954], [3.338, 5.026, 11.712], [1.699, 2.822, 7.679], [9.465, 6.393, 8.474], [7.808, 2.2, 5.436], [1.265, 9.178, 11.023], [8.218, 4.92, 10.441], [3.26, 8.761, 6.004], [9.516, 5.686, 16.576], [5.09, 1.649, 5.172], [9.194, 1.832, 6.213], [3.012, 1.716, 9.832], [4.911, 5.403, 11.868], [9.324, 9.931, 8.366], [8.119, 2.932, 12.105], [3.969, 6.852, 8.87], [2.619, 8.9, 7.482], [6.53, 4.688, 8.188], [6.324, 9.515, 17.932], [3.956, 7.45, 13.676], [3.077, 2.262, 8.315], [6.088, 8.315, 7.134], [6.265, 6.781, 6.644], [9.25, 6.167, 10.126], [2.2, 10.415, 11.425], [3.602, 1.123, 5.657], [3.264, 2.027, 12.575], [8.343, 5.433, 6.344], [1.749, 6.509, 7.844], [4.672, 8.405, 10.901], [0.73, 3.103, 12.591], [5.746, 3.326, 8.565], [9.156, 0.918, 9.065], [5.164, 7.388, 9.776], [5.972, 8.356, 8.767], [3.092, 10.142, 5.154], [4.138, 3.494, 8.415], [4.518, 4.06, 18.374], [0.648, 8.189, 21.685], [0.697, 9.94, 23.64], [1.554, 4.321, 17.606], [2.063, 9.938, 22.165], [6.241, 9.706, 15.232], [4.338, 1.328, 18.331], [7.311, 2.932, 22.184], [0.374, 7.89, 19.519], [5.9, 1.186, 21.695], [8.226, 6.434, 18.073], [1.865, 3.024, 20.038], [9.903, 4.683, 23.276], [9.048, 10.411, 15.948], [8.755, 9.936, 23.705], [0.8, 4.724, 19.501], [1.159, 7.64, 17.844], [8.423, 4.682, 21.897], [4.157, 7.431, 15.322], [7.311, 6.433, 22.183], [3.498, 9.936, 23.7], [8.757, 6.436, 23.705], [2.062, 2.938, 22.162], [4.55, 9.889, 19.948], [5.924, 0.894, 19.576], [3.304, 2.419, 15.683], [7.532, 4.425, 18.236], [7.315, 9.934, 22.179], [1.66, 9.82, 19.878], [1.784, 1.402, 17.904], [5.941, 2.932, 23.656], [5.896, 4.681, 21.697], [2.061, 6.438, 22.165], [3.177, 8.189, 21.881], [1.714, 6.388, 20.08], [8.426, 8.184, 21.892], [9.901, 8.185, 23.275], [3.101, 10.196, 18.449], [7.183, 6.558, 20.048], [5.897, 8.177, 21.697], [8.756, 2.932, 23.709], [9.904, 1.185, 23.274], [5.942, 6.43, 23.656], [1.459, 5.402, 12.494], [0.646, 4.687, 21.684], [3.149, 2.912, 17.55], [6.772, 9.391, 12.3], [7.77, 7.534, 16.134], [0.699, 2.938, 23.641], [5.586, 8.126, 19.583], [9.788, 6.043, 19.354], [4.644, 4.686, 23.278], [5.941, 9.934, 23.646], [0.55, 0.555, 16.319], [4.505, 6.543, 19.97], [3.18, 1.186, 21.879], [10.074, 0.286, 18.218], [4.645, 8.185, 23.278], [2.061, 4.488, 14.322], [6.899, 2.877, 20.076], [5.684, 5.079, 19.529], [3.176, 4.69, 21.881], [0.697, 6.436, 23.642], [8.288, 10.058, 17.777], [0.651, 1.192, 21.683], [4.646, 1.185, 23.276], [6.15, 6.78, 17.906], [10.229, 5.565, 13.944], [8.428, 1.184, 21.889], [5.756, 8.262, 16.422], [3.499, 2.937, 23.692], [3.499, 6.439, 23.697], [0.609, 8.002, 15.134], [2.496, 6.897, 13.399], [0.517, 2.375, 15.444], [9.07, 0.338, 12.635], [4.055, 8.5, 17.748], [7.836, 10.188, 14.166], [8.443, 7.495, 10.681], [5.096, 6.492, 13.079], [4.268, 9.008, 13.282], [8.456, 9.408, 11.094], [0.946, 8.47, 12.455], [9.005, 8.318, 18.535], [2.411, 7.874, 16.338], [7.567, 1.561, 18.159], [0.522, 1.414, 19.62], [7.27, 9.998, 20.08], [9.594, 3.069, 19.259], [9.315, 6.945, 14.993], [0.501, 4.477, 15.746], [2.138, 2.517, 14.064], [9.786, 2.02, 11.811], [10.337, 9.668, 10.56]]}, "run_times": ["melt and quench of 2 cells with the learned potential PET-MAD, 64 runs (166 atoms): 2,500 to 6,075 s each on 4 vCPUs (AMD EPYC, Intel Xeon).", "r²SCAN relaxation, 127 runs (166 atoms): 131 to 1,155 s each on 16 vCPUs (AMD EPYC, Intel Xeon).", "HSE06 single point, 4 runs (166 atoms): 437 to 1,219 s each on 16 vCPUs (AMD EPYC, Intel Xeon)."]}